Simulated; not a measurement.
{"formula": "Bi", "space_group": "Pmmn", "property": "electric field gradients and quadrupole couplings", "method": {"name": "r²SCAN+rVV10", "program": "dft", "known_error": "In our tests on 74 crystals, 83 quadrupole couplings of various elements lay typically 10% from the measured ones, and within 25% four times in five, though small ones can be far off."}, "notes": ["Spin–orbit coupling is left out, which can move the gradients at and beside Bi. In our tests it moved some heavy elements' by next to nothing, and Bi's in Bi₂Se₃ by over half."], "caution": "Some of these results are doubtful; see the notes after them.", "structure": {"origin_choice": 2, "cell": {"a": 4.545, "b": 19.316, "c": 4.748}, "sites": [["Bi", "2a", 0.25, 0.25, 0.1598], ["Bi", "2b", 0.25, 0.75, 0.2783], ["Bi", "4e", 0.25, 0.0828, 0.2016], ["Bi", "4e", 0.25, 0.5854, 0.3653]], "relaxed_in": "r²SCAN+rVV10", "starting_structure": "a calculated one from the Alexandria database"}, "values": {"sites": {"Bi1": {"Vzz_1e21_V_per_m2": 5.12, "asymmetry": 0.7, "Vzz_axis": "along a", "isotope": "209Bi", "quadrupole_coupling_size_MHz": 52.2, "highest_NQR_line_MHz": 8.35}, "Bi2": {"Vzz_1e21_V_per_m2": 4.84, "asymmetry": 0.93, "Vzz_axis": "along b (towards a neighbouring Bi)", "isotope": "209Bi", "quadrupole_coupling_size_MHz": 49.4, "highest_NQR_line_MHz": 7.63}, "Bi3": {"Vzz_1e21_V_per_m2": 10.0, "asymmetry": 0.89, "Vzz_axis": "towards a neighbouring Bi", "isotope": "209Bi", "quadrupole_coupling_size_MHz": 102, "highest_NQR_line_MHz": 15.9}, "Bi4": {"Vzz_1e21_V_per_m2": -3.59, "asymmetry": 0.48, "Vzz_axis": "at 48° to its shortest bond (to Bi)", "isotope": "209Bi", "quadrupole_coupling_size_MHz": 36.7, "highest_NQR_line_MHz": 5.99}}}, "ground_state": {"method": "r²SCAN+rVV10", "program": "dft", "energy_above_hull_meV_per_atom": 36, "magnetic_order": "none"}, "notes_on_the_results": {"notes": ["The gradients are for atoms at rest. Vzz is the tensor's principal value of largest size. A coupling is the size of eQVzz/h, for the isotope's tabulated quadrupole moment Q (Stone, IAEA, INDC(NDS)-0833, 2021, and for Bi arXiv:2503.19488). A site's number counts its element's sites in the structure's order. The gradients are calculated with harder PAW data than usual.", "At Bi2, a coarser mesh of k-points changes the gradient by 14%.", "At Bi3, a coarser mesh of k-points changes the gradient by 7%.", "At Bi4, a coarser mesh of k-points changes the gradient by 10%.", "By Löwdin's projections, Bi1's p orbital along the axis of Vzz holds 1.01 electrons, and the two across it 1.04 each on average; Bi2's p orbital along the axis of Vzz holds 1.03 electrons, and the two across it 1.05 each on average; Bi3's p orbital along the axis of Vzz holds 1.02 electrons, and the two across it 1.05 each on average. These counts move charge from anions to cations, so they compare only between sites with like neighbours, and to about 0.03 electron. In our tests an imbalance of under 0.2 electron followed the gradient poorly.", "Where the asymmetry is near 1, Vzz's sign and axis say little.", "The remaining notes are on the crystal's structure and ground state.", "Another structure of this formula, a measured one (COD 9009658) in space group R-3m, lies 36 meV per atom below the crystal."]}, "run_times": {"this_property": ["r²SCAN+rVV10 single point with electric field gradients, 2 runs (12 atoms, 800 eV cutoff): 39 s (224 k-points) and 77 s (504 k-points) on 16 vCPUs (AMD EPYC).", "r²SCAN+rVV10 single point (12 atoms, 216 k-points): 20 s on 16 vCPUs (AMD EPYC).", "Together these used 36 vCPU-minutes."]}}